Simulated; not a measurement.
{"material": "amorphous Nb₀.₉Ga₀.₁O₂.₄ on 4H-SiC", "family": "amorphous insulators on GaN and silicon carbide", "design": {"channel": "4H-SiC", "host": "Nb", "guest": "Ga", "share": 0.1, "nitrogen": 0}, "what": "one cell of amorphous Nb₀.₉Ga₀.₁O₂.₄", "formula": "Ga3Nb27O72", "method": "Quenched from the melt with the learned potential PET-MAD, which also gave the vibrations, and relaxed with its cell in r²SCAN (our DFT code). The gap with vibrations is from one snapshot, so its difference from the gap at rest is noisy. A gap is at Γ. It passes over one filled level for every 20 anions, and up to as many empty ones that are spread over fewer than ten atoms. The number of empty levels that are passed over is 0 in r²SCAN, 0 in HSE06, and in dielectric-dependent PBE0 0 at rest and 1 in the snapshot. So those four gaps may not all end on the same level. With no empty level passed over in each, and the same filled ones, the gaps would be 3.39, 4.42, 5.07 and 4.63 eV. Our DFT code is version 0.2.0, and VASP is version 6.6.1, in our patched build r10. PET-MAD gives forces in two ways, as the gradient of its energy and by a quicker direct prediction, which needn't agree with it. This cell was quenched with the gradient, and the glasses in the method's own check against measurements with the direct forces. The optical permittivity is from r²SCAN in VASP.", "check_against_measurements": {"summary": "Barriers for holes were compared with 18 photoemission values from three groups, mostly of simple oxides on GaN. A change of insulator within one group's values was 0.63 eV off, against 1.03 eV for predicting no change, but among the metal oxides alone it was hardly better than predicting no change. Barriers for electrons failed the same check (1.6 eV off, no better than no change), and oxynitrides, the interface's own dipole and the other properties are unchecked.", "properties": {"barrier for holes": {"bar": "missed, with an error in a change of 0.63 eV, where 0.5 was allowed and predicting no change gives 1.03", "least_change_taken_as_resolved": "0.65 eV"}}, "failed": {"barrier for electrons": "an error in a change of 1.63 eV, against a bar of 0.50 and 1.60 for predicting no change"}}, "known_limit": "Against 12 measured cases on GaN and SiC, ten of this method's conduction edges were within about 0.8 eV, as often high as low. MgO's was about 3 eV too low, and that of an oxide of Al and Ti 1.5 eV too high. So a change in the barrier for electrons between insulators was no better than predicting none.", "caveats": ["By our own rule, a cell is partly crystallised if its cations' strongest Bragg peak is over half a perfect crystal's. Glassy ones have 0.15 to 0.4 of it, and some lie between.", "The hybrid's gaps of these glasses can miss those of real films by about 2 eV either way. Silica's is 9.9 eV against a measured 8.9 (Afanas'ev and Stesmans, 2000), and MgO's barriers on GaN are 2.3 eV for holes and 0.1 for electrons, against a measured 1.2 and 2.8 (Supardan and colleagues, 2019)."], "quench_ps": 13.8, "partly_crystallised": false, "density_g_cm3": 4.067, "optical_permittivity_zz": 4.21, "gap_ev": {"r2scan": 3.393, "hse06": 4.416, "dielectric_dependent_pbe0": 5.066, "dielectric_dependent_pbe0_with_vibrations": 4.905}, "cations": {"Ga": {"anions_around": 4.0, "median_bond_angstrom": 1.83}, "Nb": {"anions_around": 5.407, "median_bond_angstrom": 1.946}}, "largest_force_left_ev_angstrom": 0.029, "structure_from_learned_potential": {"lattice_angstrom": [[11.677, 0.0, 0.0], [0.0, 11.677, 0.0], [0.0, 0.0, 11.677]], "sites_fractional": [["O", 0.1011, 0.6356, 0.9709], ["O", 0.2189, 0.3899, 0.4335], ["O", 0.5834, 0.4889, 0.0643], ["O", 0.8046, 0.1067, 0.3643], ["Nb", 0.5978, 0.9023, 0.5225], ["Nb", 0.8894, 0.3677, 0.6057], ["O", 0.0966, 0.1144, 0.7639], ["Nb", 0.1012, 0.7494, 0.6653], ["O", 0.3027, 0.7048, 0.2951], ["O", 0.7695, 0.8694, 0.5493], ["Nb", 0.4601, 0.1816, 0.0291], ["O", 0.6176, 0.1928, 0.0275], ["O", 0.16, 0.09, 0.5402], ["O", 0.0851, 0.9153, 0.6698], ["O", 0.4335, 0.7553, 0.7521], ["Nb", 0.2752, 0.5336, 0.3781], ["Nb", 0.1171, 0.7914, 0.0023], ["Nb", 0.484, 0.9302, 0.8163], ["O", 0.3465, 0.4767, 0.9575], ["Nb", 0.9198, 0.1501, 0.2625], ["O", 0.7457, 0.4569, 0.6247], ["O", 0.0454, 0.2642, 0.5584], ["O", 0.3492, 0.4845, 0.2467], ["Ga", 0.1102, 0.0097, 0.4121], ["O", 0.1432, 0.7998, 0.8333], ["O", 0.9962, 0.7099, 0.549], ["O", 0.3336, 0.2473, 0.921], ["O", 0.8754, 0.5437, 0.9188], ["O", 0.4245, 0.1017, 0.1591], ["O", 0.7847, 0.6199, 0.4622], ["O", 0.9609, 0.0123, 0.4862], ["O", 0.071, 0.1023, 0.2923], ["O", 0.6458, 0.9931, 0.8041], ["Nb", 0.8298, 0.9226, 0.4138], ["O", 0.9608, 0.4735, 0.499], ["O", 0.6835, 0.6803, 0.9692], ["O", 0.8203, 0.1305, 0.8876], ["O", 0.5141, 0.9372, 0.6533], ["O", 0.5424, 0.5454, 0.6509], ["O", 0.6713, 0.2405, 0.7439], ["O", 0.5361, 0.8459, 0.1738], ["Nb", 0.6853, 0.6242, 0.598], ["Nb", 0.0013, 0.0952, 0.6326], ["Ga", 0.7487, 0.1087, 0.0229], ["O", 0.7914, 0.4362, 0.0968], ["O", 0.9466, 0.4166, 0.7409], ["O", 0.9485, 0.312, 0.2684], ["Nb", 0.91, 0.8167, 0.1768], ["O", 0.2708, 0.8093, 0.0629], ["Nb", 0.643, 0.819, 0.0586], ["Nb", 0.1661, 0.9725, 0.8121], ["O", 0.5601, 0.1651, 0.3441], ["O", 0.0292, 0.4393, 0.0508], ["O", 0.681, 0.9214, 0.3646], ["O", 0.1333, 0.9636, 0.9661], ["O", 0.1571, 0.8683, 0.4237], ["O", 0.3209, 0.5306, 0.741], ["O", 0.9331, 0.5723, 0.2615], ["Nb", 0.3028, 0.3732, 0.8326], ["Nb", 0.9299, 0.4388, 0.1681], ["O", 0.9551, 0.8243, 0.0203], ["O", 0.3186, 0.9628, 0.7825], ["O", 0.315, 0.1659, 0.4051], ["Ga", 0.1536, 0.7585, 0.3221], ["O", 0.1247, 0.6114, 0.381], ["O", 0.7195, 0.9538, 0.0423], ["O", 0.4344, 0.6527, 0.1188], ["O", 0.0779, 0.7731, 0.1843], ["Nb", 0.7561, 0.0929, 0.7509], ["O", 0.3725, 0.5772, 0.49], ["O", 0.7666, 0.7522, 0.1604], ["O", 0.8747, 0.2048, 0.6558], ["O", 0.5701, 0.3033, 0.5489], ["O", 0.4598, 0.3545, 0.766], ["O", 0.5747, 0.7422, 0.5349], ["O", 0.5307, 0.8373, 0.9389], ["Nb", 0.6653, 0.2015, 0.4645], ["O", 0.432, 0.3237, 0.1056], ["O", 0.6769, 0.0757, 0.5644], ["Nb", 0.5981, 0.3729, 0.699], ["O", 0.4603, 0.0571, 0.9143], ["Nb", 0.4179, 0.0742, 0.3269], ["O", 0.2428, 0.7157, 0.6145], ["O", 0.0539, 0.6175, 0.7531], ["O", 0.9099, 0.7853, 0.3539], ["O", 0.8619, 0.1573, 0.1178], ["O", 0.3424, 0.9351, 0.2653], ["Nb", 0.2074, 0.2533, 0.5261], ["Nb", 0.4282, 0.4878, 0.0941], ["Nb", 0.9393, 0.6141, 0.4269], ["Nb", 0.027, 0.5149, 0.8747], ["O", 0.75, 0.6873, 0.7121], ["Nb", 0.3767, 0.7953, 0.1815], ["O", 0.6618, 0.4562, 0.8409], ["O", 0.4776, 0.9706, 0.4366], ["O", 0.8962, 0.962, 0.2321], ["O", 0.787, 0.3022, 0.4686], ["O", 0.1445, 0.401, 0.8509], ["Nb", 0.7156, 0.5258, 0.9677], ["O", 0.2685, 0.2927, 0.6603], ["Nb", 0.3948, 0.637, 0.6596], ["O", 0.8855, 0.0037, 0.7034]]}, "structure_after_r2scan": {"lattice_angstrom": [[11.732, 0.02, -0.015], [0.02, 11.55, -0.197], [-0.015, -0.197, 11.664]], "sites_fractional": [["O", 0.103, 0.6373, 0.9691], ["O", 0.2224, 0.3903, 0.4358], ["O", 0.5869, 0.4867, 0.068], ["O", 0.8063, 0.1062, 0.364], ["Nb", 0.5977, 0.904, 0.5203], ["Nb", 0.8893, 0.3672, 0.6032], ["O", 0.0976, 0.1209, 0.7679], ["Nb", 0.0995, 0.7495, 0.6677], ["O", 0.3037, 0.7064, 0.2956], ["O", 0.7685, 0.8731, 0.5504], ["Nb", 0.4605, 0.1803, 0.0306], ["O", 0.6171, 0.1901, 0.0404], ["O", 0.1639, 0.0897, 0.5417], ["O", 0.0872, 0.9195, 0.6729], ["O", 0.4357, 0.7607, 0.7499], ["Nb", 0.276, 0.5324, 0.3792], ["Nb", 0.1163, 0.7965, 0.0041], ["Nb", 0.4854, 0.9308, 0.8097], ["O", 0.3498, 0.4785, 0.9603], ["Nb", 0.9233, 0.1443, 0.2627], ["O", 0.7441, 0.455, 0.6259], ["O", 0.0458, 0.2643, 0.559], ["O", 0.3505, 0.4856, 0.247], ["Ga", 0.1124, 0.0064, 0.413], ["O", 0.139, 0.8047, 0.8356], ["O", 0.9945, 0.7119, 0.5485], ["O", 0.3323, 0.2475, 0.9205], ["O", 0.8767, 0.5485, 0.9252], ["O", 0.4195, 0.0978, 0.1553], ["O", 0.7849, 0.616, 0.4629], ["O", 0.9631, 0.0124, 0.4866], ["O", 0.0738, 0.0971, 0.2937], ["O", 0.6509, 0.9828, 0.7937], ["Nb", 0.8298, 0.9224, 0.4155], ["O", 0.9606, 0.4716, 0.4972], ["O", 0.6744, 0.6781, 0.967], ["O", 0.8123, 0.1361, 0.8882], ["O", 0.5057, 0.9451, 0.6455], ["O", 0.5426, 0.5457, 0.6528], ["O", 0.6667, 0.236, 0.7395], ["O", 0.5312, 0.8563, 0.1754], ["Nb", 0.6846, 0.6231, 0.5975], ["Nb", 0.004, 0.0968, 0.6349], ["Ga", 0.7483, 0.1071, 0.0247], ["O", 0.7935, 0.4297, 0.0939], ["O", 0.9454, 0.4187, 0.7401], ["O", 0.9519, 0.3082, 0.2658], ["Nb", 0.9078, 0.8081, 0.177], ["O", 0.271, 0.8087, 0.0637], ["Nb", 0.6369, 0.8205, 0.0585], ["Nb", 0.1653, 0.978, 0.8177], ["O", 0.5608, 0.1661, 0.3381], ["O", 0.0299, 0.4372, 0.0484], ["O", 0.6823, 0.9195, 0.3634], ["O", 0.1325, 0.9691, 0.973], ["O", 0.1519, 0.8621, 0.4295], ["O", 0.3232, 0.5327, 0.7433], ["O", 0.9324, 0.5716, 0.2588], ["Nb", 0.3038, 0.3722, 0.8329], ["Nb", 0.9314, 0.4333, 0.1651], ["O", 0.9539, 0.8229, 0.0224], ["O", 0.3161, 0.9635, 0.7889], ["O", 0.3175, 0.1683, 0.4069], ["Ga", 0.1534, 0.7548, 0.3202], ["O", 0.1252, 0.6075, 0.3782], ["O", 0.7198, 0.9512, 0.0407], ["O", 0.441, 0.6561, 0.1222], ["O", 0.0778, 0.7704, 0.1837], ["Nb", 0.7549, 0.0914, 0.7484], ["O", 0.3758, 0.5794, 0.4903], ["O", 0.7626, 0.7494, 0.1579], ["O", 0.8735, 0.2048, 0.6534], ["O", 0.5693, 0.3027, 0.5465], ["O", 0.4602, 0.3566, 0.7673], ["O", 0.5771, 0.7426, 0.5345], ["O", 0.5284, 0.8449, 0.9392], ["Nb", 0.6657, 0.1999, 0.4594], ["O", 0.431, 0.3239, 0.1068], ["O", 0.6767, 0.0768, 0.5612], ["Nb", 0.5974, 0.3724, 0.6982], ["O", 0.4684, 0.066, 0.9023], ["Nb", 0.4173, 0.0745, 0.3241], ["O", 0.24, 0.713, 0.6178], ["O", 0.0517, 0.6194, 0.7525], ["O", 0.9069, 0.7816, 0.3548], ["O", 0.867, 0.1488, 0.1172], ["O", 0.3316, 0.9394, 0.2694], ["Nb", 0.2078, 0.254, 0.5271], ["Nb", 0.4326, 0.4888, 0.0955], ["Nb", 0.9388, 0.6125, 0.4266], ["Nb", 0.0265, 0.5174, 0.8744], ["O", 0.75, 0.6913, 0.7107], ["Nb", 0.3753, 0.7971, 0.1832], ["O", 0.6664, 0.4515, 0.8419], ["O", 0.4803, 0.9695, 0.4289], ["O", 0.8971, 0.9564, 0.2343], ["O", 0.7851, 0.3036, 0.4665], ["O", 0.1462, 0.4045, 0.8498], ["Nb", 0.7173, 0.5246, 0.9701], ["O", 0.268, 0.294, 0.6633], ["Nb", 0.3942, 0.6356, 0.6596], ["O", 0.8892, 0.0058, 0.7044]]}, "run_times": ["r²SCAN and HSE06 on the channel's crystal in our DFT code (8 atoms): 8 s on 16 vCPUs (Intel Xeon).", "melt and quench of the insulator on the channel with PET-MAD, 10 runs (275 atoms): 618 to 1,947 s each on 16 vCPUs (AMD EPYC, Intel Xeon).", "r²SCAN relaxation of the stack in our DFT code, 10 runs (371 atoms): 246 to 676 s each on 16 vCPUs (AMD EPYC, Intel Xeon).", "melt, quench and vibrations of the glass with PET-MAD, on its energy's gradient, 6 runs (102 atoms): 3,285 to 3,329 s each on 4 vCPUs (AMD EPYC).", "r²SCAN relaxation of the glass in our DFT code, 6 runs (102 atoms): 168 to 467 s each on 16 vCPUs (AMD EPYC, Intel Xeon).", "levels of the glass in our DFT code, once with HSE06 and twice with dielectric-dependent PBE0, 6 runs (102 atoms): 267 to 766 s each on 16 vCPUs (AMD EPYC, Intel Xeon)."]}